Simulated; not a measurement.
{"formula": "BaCdSbI", "space_group": "R-3m", "property": "spin–orbit splittings at the band edges", "method": {"name": "r²SCAN with spin–orbit coupling", "program": "dft", "known_error": "In our tests on 11 semiconductors with no atom heavier than tellurium, r²SCAN's split-off energies were typically 5% under the measured ones (in Carrier and Wei, arXiv:cond-mat/0403409), while its gaps are usually too narrow, and its spin splittings have had only one test against measurement (Sakano et al., arXiv:1205.3005)."}, "notes": ["The bands, and so the gap, were made self-consistent with spin–orbit coupling, with no atom moved.", "The crystal has an inversion, which with time reversal keeps every level twofold, so no band's spins are split.", "Coordinates of k are in the reciprocal axes of the conventional cell.", "The remaining notes are on the crystal's structure and ground state.", "The ground state's two gaps alone don't show whether spin–orbit coupling has inverted the bands.", "With spin–orbit coupling a gap in r²SCAN+rVV10 is usually too narrow, unless the bands are inverted, so it needn't be nearer the real one than the gap without."], "caution": "Some of these results are doubtful; see the notes after them.", "values": {"r²SCAN_gap_without_the_coupling_eV": 0.46, "r²SCAN_gap_with_the_coupling_eV": 0.27, "valence_top_at": "Γ", "conduction_bottom_at": "near k = (0, 0, 1)", "valence_spin_splitting_meV": 0, "valence_spin_splitting_coefficient_α_eV_Å": 0, "conduction_spin_splitting_meV": 0, "conduction_spin_splitting_coefficient_α_eV_Å": 0}, "structure": {"cell": {"a": 4.847, "c": 45.578}, "sites": [["Ba", "6c", 0, 0, 0.0883], ["Cd", "6c", 0, 0, 0.3099], ["Sb", "6c", 0, 0, 0.375], ["I", "6c", 0, 0, 0.2025]], "relaxed_in": "r²SCAN+rVV10", "starting_structure": "a calculated one from the Alexandria database"}, "ground_state": {"method": "r²SCAN+rVV10", "program": "dft", "energy_above_hull_meV_per_atom": 51, "magnetic_order": "none"}, "notes_on_the_results": {"notes": ["In so narrow a gap the coupling may have inverted the bands, which this calculation doesn't check.", "Without the coupling, the valence edge at Γ has three levels within 235 meV. With it, the second pair of levels there lies 142 meV lower than the first, and the third 615 meV lower. The closest fit to one threefold level has a split-off energy of 503 meV. That doesn't count as a value, since without the coupling another level lies 524 meV lower, and the coupling here may be strong enough to mingle the two.", "Without the coupling, the conduction edge isn't a threefold level that lies clear of the other bands, so it gets no split-off energy.", "The remaining notes are on the crystal's structure and ground state.", "In r²SCAN+rVV10, a gap as narrow as this crystal's is often half the real one, or less."]}, "run_times": {"this_property": ["r²SCAN single point, 2 runs (8 atoms): 13 s (128 k-points) and 15 s (49 k-points) on 4 vCPUs (Intel Xeon).", "r²SCAN single point with band energies, 2 runs (8 atoms, 100 k-points): 20 s (bands at 13 k-points) and 43 s (bands at 59 k-points) on 4 vCPUs (Intel Xeon).", "r²SCAN+SOC single point with band energies (8 atoms, 64 k-points, with a search for the band edges over many further k-points): 19 s on 16 vCPUs (Intel Xeon).", "Together these used 11 vCPU-minutes."]}}